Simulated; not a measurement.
{"formula": "Ba2InNbO6", "space_group": "P4/mmm", "property": "refractive index and optical absorption", "method": {"name": "r²SCAN by independent particles, moved to HSE06's gap, without excitons, local fields, phonons or spin–orbit coupling", "program": "dft", "known_error": "In our tests on 54 crystals with direct gaps over 1.2 eV, it missed the refractive index measured below the gap by 3% on average, while Abbe numbers were about a quarter too high, and absorption near the edge was often only half the measured."}, "notes": ["The onsets share the error of HSE06's gap. In our tests on 31 oxides and halides of Zn, Cd, Ga, In, Ge, Sn or Sb, HSE06's gap was nearly always narrower than the measured one, by 0.55 eV on average.", "The remaining notes are on the crystal's structure and ground state.", "The gap of an oxide of Zn, Cd, In or tetravalent Sn in r²SCAN is often half the real one."], "caution": "Some of these results are doubtful; see the notes after them.", "values": {"refractive_index_at_long_wavelengths": 2.11, "electronic_permittivity": 4.45, "refractive_index_at_589_nm": 2.17, "refractive_index_at_589_nm_by_polarisation": {"across c": 2.15, "along c": 2.21}, "birefringence_at_long_wavelengths": 0.055, "birefringence_at_589_nm": 0.052, "abbe_number": null, "onset_of_direct_absorption_at_1_per_μm_eV": 3.9, "onset_above_band_gap_eV": 2.64, "onset_of_direct_absorption_at_10_per_μm_eV": 4.6, "direct_absorption_at_589_nm_per_μm": 0, "efficiency_of_an_ideal_solar_cell_0.5_μm_thick_by_direct_absorption_percent": 0.2}, "structure": {"cell": {"a": 4.141, "c": 8.43}, "sites": [["Ba", "2g", 0, 0, 0.2321], ["In", "1c", 0.5, 0.5, 0], ["Nb", "1d", 0.5, 0.5, 0.5], ["O", "2e", 0, 0.5, 0.5], ["O", "2f", 0, 0.5, 0], ["O", "2h", 0.5, 0.5, 0.2712]], "relaxed_in": "r²SCAN", "starting_structure": "a calculated one from the Alexandria database"}, "ground_state": {"method": "r²SCAN", "program": "dft", "energy_above_hull_meV_per_atom": 64, "magnetic_order": "none"}, "notes_on_the_results": {"notes": ["Every transition is moved up by 0.95 eV, which makes the least direct gap 2.76 eV, as in HSE06. The band gap in HSE06 is 1.27 eV, and without phonons nothing is absorbed between the two.", "The transition across r²SCAN's least direct gap, at Γ, is weak: its Kane energy 2|p|²/m is 0.02 eV, as a mean over polarisations (0.03 across c and 0.00 along c). That is summed over the 2 transitions within about 0.03 eV of the lowest. The first transition at that point whose mean Kane energy is 1 eV or more lies 1.17 eV higher.", "Direct absorption that is under 1 per μm, but can still matter in a thick piece, begins at the least direct gap of 2.76 eV.", "Some polarisation reaches 1 per μm at 3.60 eV, and at 4.61 eV all of them do, a spread of 1.01 eV. By axis, it is first reached at 3.60 eV across c and 4.61 eV along c. In between, the strongest absorption falls back to 1.0 per μm, at 3.88 eV.", "Up to 10 eV, the mean ε₂, smoothed by 0.1 eV, has peaks of 6.5 at 5.8 eV and 5.5 at 9.4 eV.", "The mean index rises by 0.0485 from 656 to 486 nm, for an Abbe number of 24.2, which doesn't count, since with phonons the crystal would absorb some of that light across its indirect gap.", "Sunlight (AM1.5G) offers 36.9 mA/cm² above the band gap of 1.27 eV, of which a film 500 nm thick on a mirror, with no reflection at its front, absorbs 0.3 by direct transitions. With only the radiative loss of a perfect absorber with that gap, a film's efficiency would be 0.2%. With so indirect a gap a real film also absorbs with a phonon's help, as silicon does, and could be far more efficient.", "The remaining notes are on the crystal's structure and ground state.", "The crystal lies 64 meV per atom above another structure of this formula, one from the Materials Project in space group Fm-3m."]}, "run_times": {"this_property": ["HSE06 single point (10 atoms, 128 k-points): 18 s on 16 vCPUs (AMD EPYC).", "r²SCAN single point with independent-particle optics (10 atoms, 216 k-points, 88 bands, k·p interpolation between the k-points): 36 s on 4 vCPUs (AMD EPYC).", "r²SCAN single point with independent-particle optics (10 atoms, 216 k-points, 1 k-point for the optics, 30 empty bands): 10 s on 4 vCPUs (AMD EPYC).", "Together these used 7.9 vCPU-minutes."]}}